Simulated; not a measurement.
{"formula": "PdIn8Sn2", "space_group": "C2/m", "property": "Mössbauer parameters", "of": {"nucleus": "119Sn"}, "method": {"name": "r²SCAN", "program": "dft", "known_error": "In our tests its isomer shifts missed 27 measured ones by 0.12 mm/s on average, and its splittings were typically a quarter off, and too large for tin(II)."}, "notes": ["The parameters are for atoms at rest. Velocities are for the γ ray of 23.87 keV. The splitting has the sign of eQVzz, for the excited level's tabulated quadrupole moment Q of −132 mb (Stone, IAEA, INDC(NDS)-0833, 2021).", "The isomer shift is against CaSnO₃ or SnO₂, from the density at the nucleus by a straight line that is fitted to the measured shifts of 27 sites. How well it ranks similar crystals hasn't been tested.", "Spin–orbit coupling is left out, which can move the gradients at and beside In and Sn. In our tests it moved some heavy elements' by next to nothing, and Bi's in Bi₂Se₃ by over half.", "Where the asymmetry is near 1, the signs and Vzz's axis say little.", "The remaining notes are on the crystal's structure and ground state.", "r²SCAN puts grey tin, the reference for Sn, about 0.1 eV per atom too far below white tin, the metal (against the real difference in Mehl et al., arXiv:2010.07168). So a metal's formation energy can be about 0.1 eV too high for each Sn atom, as our fit to measured intermetallics also finds, with a wide scatter. That changes its energy above the hull only where elemental Sn is a competing phase."], "caution": "The crystal's structure or ground state is in some doubt; see the notes after the results.", "values": {"sites": {"Sn": {"isomer_shift_mm_per_s": 2.46, "quadrupole_splitting_mm_per_s": 0.42, "Vzz_1e21_V_per_m2": 4.42, "asymmetry": 1.0}}}, "structure": {"cell": {"a": 20.234, "b": 4.353, "c": 6.559, "beta": 98.79}, "sites": [["Pd", "2a", 0, 0, 0], ["In", "4i", 0.1361, 0, 0.9586], ["In", "4i", 0.0856, 0, 0.3808], ["In", "4i", 0.2795, 0, 0.7794], ["In", "4i", 0.5246, 0, 0.7534], ["Sn", "4i", 0.3322, 0, 0.3609]], "relaxed_in": "r²SCAN", "starting_structure": "a calculated one from the Alexandria database"}, "ground_state": {"method": "r²SCAN", "program": "dft", "energy_above_hull_meV_per_atom": 54, "magnetic_order": "none"}, "notes_on_the_results": {"notes": ["At Sn, a coarser mesh of k-points changes the quadrupole splitting by 0.02 mm/s.", "At Sn the asymmetry is so near 1 that the quadrupole splitting and Vzz have no sign.", "By Löwdin's projections, Sn's valence shell holds 1.43 s and 2.53 p electrons, of which the p orbital along the axis of Vzz holds 0.88 electrons, and the two across it 0.82 each on average. These counts move charge from anions to cations, so they compare only between sites with like neighbours, and to about 0.03 electron. In our tests an imbalance of under 0.2 electron followed the gradient poorly. In a few test crystals an s electron was worth about +3.6 mm/s of shift, and a p electron −0.4.", "The remaining notes are on the crystal's structure and ground state.", "The crystal's relaxation moved far from the starting structure."]}, "run_times": {"this_property": ["r²SCAN single point with electric field gradients, 2 runs (11 atoms): 13 s (336 k-points) and 25 s (750 k-points) on 16 vCPUs (AMD EPYC).", "r²SCAN single point (11 atoms, 336 k-points): 17 s on 16 vCPUs (AMD EPYC).", "Together these used 15 vCPU-minutes."]}}